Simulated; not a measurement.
{"material": "amorphous Zr₇₉Hf₂₁ oxide", "family": "amorphous high-κ oxides", "design": {"base": "Zr", "second": "Hf", "second_percent": 21, "third": null, "third_percent": 0, "fourth": null, "fourth_percent": 0, "nitrogen": 0}, "nominal_atomic_percent": {"Hf": 7.0, "O": 66.67, "Zr": 26.33}, "method": "One cell of this glass, which learned potentials quenched from the melt and DFT then relaxed. One cell's values scatter about the glass's. Springs kept the hot anions from pairing. So fast a quench leaves more disorder than a real glass has, and the composition may really crystallise or unmix. VASP then calculated the cells in r²SCAN+rVV10 at one k-point, without spin. A cell counts as relaxed if no force is over 0.15 eV/Å. A learned potential proposes how the ions follow a strain or a field, and directions in which it slides are pinned. That can leave one cell's modulus a fifth too high. The moduli are Voigt's averages, an upper bound. Neighbours are counted within 1.32 times the cation's usual distance to its three nearest anions, and their means are over the cations. The mean bond length averages each kind of bond's median. The formation energy is from the elements' crystals and molecules, whose runs had their own cutoff and k-meshes, with no correction. The electrons' responses are plain r²SCAN's. The spectrum is of independent electrons on a finer mesh, with the empty bands raised by HSE06's shift. Tauc's line is fitted where α is 30,000 to 200,000 per cm, and no gap is given where it ends well below the cells' lowest transitions. The index is at 633 nm, from ε∞ in a finite field, with that spectrum's dispersion.", "check_against_measurements": {"summary": "Against measurements on dense films and bulk glasses of oxides and oxynitrides, this method's mean error, and its root-mean-square error in a change, were: density 1% low and 5% (45 cases); Young's modulus 18% low and 21% (29 cases); index 1% high and 3% (34 cases); dielectric constant κ 3% low and 37% (76 cases); Tauc gap 13% low and 23% (31 cases, and 1 with no value). Over amorphous materials of all sorts, they were 1% high and 2% for 50 bond lengths, and 1% high and 13% for 53 coordination numbers. No formation energy or thermal conductivity was compared.", "properties": {"density": {"bar": "met", "least_change_taken_as_resolved": "12%"}, "Young's modulus": {"bar": "missed, with an error in a change of 21% (23% among films), against a bar of 11% and 64% for predicting no change", "least_change_taken_as_resolved": "26%"}, "refractive index": {"bar": "missed, with an error in a change of 4.1% among films, against a bar of 3.5% and 19% for predicting no change", "least_change_taken_as_resolved": "7%"}, "dielectric constant κ": {"bar": "missed, with an error in a change of 37% (45% among films), against a bar of 15% and 90% for predicting no change", "least_change_taken_as_resolved": "57%"}, "Tauc gap": {"bar": "missed, with an error in a change of 23%, against a bar of 9% and 39% for predicting no change", "least_change_taken_as_resolved": "26%"}, "mean bond length": {"bar": "missed, with an error in a change of 2.7% among films, against a bar of 2% and 22% for predicting no change", "least_change_taken_as_resolved": "4%"}, "mean coordination number": {"bar": "missed, with an error in a change of 13% (15% among films), against a bar of 10% and 69% for predicting no change", "least_change_taken_as_resolved": "17%"}}}, "known_limit": "In the comparison with measurements, five of nine films with much La or Zr had a calculated κ of 1.6 to 1.8 times the measured one, though two of LaLuO₃ had a third too little. So a rise in κ that comes from adding either may not be real.", "atoms_in_the_cell": {"Hf": 7, "O": 66, "Zr": 26}, "density_g_per_cm3": 6.75, "youngs_modulus_gpa": 155.403, "mean_coordination": 6.97, "mean_bond_length_angstrom": 2.157, "formation_energy_ev_per_atom": -3.706, "static_dielectric_constant": 26.626, "refractive_index": 2.237, "tauc_gap_ev": 4.846, "bulk_modulus_gpa": 145.283, "shear_modulus_gpa": 58.788, "electronic_dielectric_constant": 4.834, "hse06_gap_between_levels_at_gamma_ev": 4.936, "failures": [], "structure_from_the_learned_potential": {"cubic_cell_side_angstrom": 10.492, "positions_angstrom": {"Hf": [[3.277, 0.137, 5.281], [8.396, 8.783, 8.75], [8.813, 2.566, 7.917], [10.247, 5.101, 4.95], [3.507, 5.551, 8.893], [1.164, 7.717, 6.682], [0.188, 1.169, 10.307]], "O": [[0.191, 3.624, 8.557], [6.785, 2.188, 8.235], [3.795, 9.322, 6.966], [8.246, 5.361, 5.332], [1.426, 6.115, 9.953], [3.104, 3.856, 7.761], [3.035, 4.237, 0.158], [2.334, 1.465, 1.618], [6.433, 3.412, 5.873], [3.042, 5.775, 2.16], [0.116, 5.957, 7.062], [10.265, 9.464, 4.063], [5.0, 9.139, 4.829], [7.304, 8.994, 1.834], [7.131, 5.122, 0.775], [8.116, 6.764, 7.866], [4.559, 1.463, 9.076], [9.817, 9.843, 9.796], [1.57, 4.279, 5.47], [6.947, 10.055, 9.691], [5.423, 6.235, 3.005], [4.6, 3.833, 3.424], [0.04, 1.237, 7.592], [8.251, 4.403, 8.808], [4.724, 8.65, 2.011], [8.797, 1.812, 9.777], [9.592, 7.364, 9.787], [9.483, 1.232, 4.063], [9.632, 8.84, 6.965], [1.463, 8.642, 8.505], [6.954, 1.037, 3.932], [10.223, 7.189, 5.033], [8.238, 1.095, 6.333], [7.868, 6.755, 3.122], [7.506, 1.889, 1.45], [4.805, 6.422, 10.423], [5.216, 6.683, 7.949], [7.754, 9.096, 4.527], [1.503, 9.663, 6.089], [9.714, 5.376, 0.955], [7.134, 3.684, 3.23], [10.282, 0.59, 1.747], [4.084, 0.892, 3.501], [6.296, 7.03, 5.349], [2.443, 7.219, 4.944], [2.915, 1.379, 6.992], [4.964, 0.618, 1.009], [1.932, 3.627, 2.89], [0.109, 3.023, 1.057], [7.063, 9.001, 7.137], [2.006, 8.174, 1.604], [1.378, 1.499, 4.984], [1.813, 10.15, 0.032], [1.914, 1.772, 9.298], [4.364, 5.402, 5.517], [2.759, 6.693, 7.432], [9.647, 3.661, 3.432], [2.334, 9.646, 3.628], [7.155, 7.553, 10.119], [0.791, 5.861, 3.225], [5.271, 4.29, 8.818], [5.076, 1.13, 6.018], [9.942, 8.293, 1.826], [5.244, 3.078, 0.914], [4.026, 9.216, 9.678], [9.676, 3.3, 6.098]], "Zr": [[8.519, 3.699, 1.596], [8.425, 7.013, 1.29], [8.156, 2.659, 4.776], [8.288, 7.442, 5.902], [10.272, 0.209, 5.799], [1.289, 4.913, 1.343], [6.19, 5.061, 4.616], [8.852, 10.083, 2.795], [3.145, 9.999, 1.854], [3.431, 2.254, 0.112], [2.907, 5.087, 4.101], [4.903, 2.691, 7.386], [0.822, 8.335, 10.437], [4.407, 7.453, 6.293], [5.548, 2.015, 2.759], [0.766, 2.028, 3.024], [1.04, 8.001, 3.423], [6.576, 1.461, 10.119], [4.829, 5.065, 1.446], [6.588, 10.373, 5.773], [9.992, 5.525, 8.858], [2.766, 10.26, 8.504], [6.661, 5.733, 9.097], [6.165, 8.102, 3.405], [5.589, 8.777, 0.188], [1.429, 2.835, 7.061]]}}, "structure_relaxed_by_dft": {"cubic_cell_side_angstrom": 10.479, "positions_angstrom": {"Hf": [[3.269, 0.137, 5.269], [8.373, 8.772, 8.739], [8.783, 2.567, 7.909], [10.249, 5.082, 4.937], [3.496, 5.557, 8.892], [1.169, 7.708, 6.669], [0.181, 1.188, 10.271]], "O": [[0.173, 3.609, 8.567], [6.769, 2.185, 8.219], [3.803, 9.313, 6.968], [8.251, 5.335, 5.316], [1.433, 6.101, 9.934], [3.09, 3.864, 7.767], [3.055, 4.242, 0.17], [2.337, 1.476, 1.603], [6.437, 3.41, 5.859], [3.039, 5.783, 2.166], [0.132, 5.934, 7.052], [10.267, 9.448, 4.074], [4.992, 9.138, 4.825], [7.284, 8.971, 1.826], [7.123, 5.117, 0.773], [8.111, 6.76, 7.843], [4.552, 1.455, 9.052], [9.783, 9.844, 9.777], [1.583, 4.272, 5.469], [6.921, 10.035, 9.669], [5.402, 6.232, 3.004], [4.6, 3.825, 3.399], [0.022, 1.225, 7.62], [8.233, 4.405, 8.779], [4.706, 8.643, 2.022], [8.759, 1.857, 9.798], [9.573, 7.353, 9.782], [9.462, 1.217, 4.049], [9.633, 8.825, 6.954], [1.461, 8.617, 8.498], [6.924, 1.054, 3.955], [10.22, 7.173, 5.028], [8.229, 1.101, 6.33], [7.848, 6.74, 3.131], [7.493, 1.83, 1.482], [4.8, 6.433, 10.419], [5.208, 6.686, 7.95], [7.747, 9.097, 4.514], [1.516, 9.664, 6.115], [9.707, 5.362, 0.958], [7.136, 3.681, 3.205], [10.283, 0.575, 1.729], [4.07, 0.891, 3.494], [6.298, 7.028, 5.344], [2.445, 7.216, 4.948], [2.906, 1.388, 6.98], [4.95, 0.613, 1.008], [1.927, 3.619, 2.887], [0.103, 3.006, 1.054], [7.065, 8.995, 7.126], [1.998, 8.174, 1.585], [1.369, 1.484, 4.976], [1.793, 10.164, 0.008], [1.91, 1.796, 9.274], [4.378, 5.377, 5.518], [2.76, 6.692, 7.431], [9.645, 3.642, 3.427], [2.328, 9.633, 3.625], [7.147, 7.543, 10.103], [0.793, 5.847, 3.224], [5.262, 4.29, 8.814], [5.06, 1.136, 6.01], [9.921, 8.281, 1.84], [5.262, 3.066, 0.892], [4.001, 9.214, 9.692], [9.678, 3.288, 6.1]], "Zr": [[8.516, 3.664, 1.57], [8.406, 6.994, 1.29], [8.152, 2.66, 4.766], [8.289, 7.437, 5.884], [10.252, 0.203, 5.799], [1.292, 4.907, 1.351], [6.211, 5.065, 4.596], [8.849, 10.06, 2.775], [3.139, 9.99, 1.839], [3.432, 2.254, 0.092], [2.919, 5.076, 4.096], [4.897, 2.705, 7.368], [0.811, 8.338, 10.414], [4.403, 7.438, 6.288], [5.542, 2.005, 2.753], [0.772, 2.008, 3.017], [1.045, 7.993, 3.415], [6.563, 1.455, 10.112], [4.832, 5.052, 1.437], [6.573, 10.368, 5.765], [9.986, 5.518, 8.846], [2.756, 10.25, 8.479], [6.654, 5.729, 9.08], [6.148, 8.097, 3.405], [5.569, 8.754, 0.195], [1.421, 2.833, 7.067]]}}, "run_times": ["melt and quench on the learned potential PET-MAD-S 1.6 (with VASP's single points, to correct its pressure), 5 runs (99 atoms): 4,862 to 7,885 s each on 4 vCPUs (AMD EPYC).", "r²SCAN+rVV10 relaxation in VASP, 6 runs (99 to 102 atoms): 267 to 572 s each on 16 vCPUs (AMD EPYC, Intel Xeon).", "r²SCAN response to a field in VASP, 4 runs (99 to 102 atoms): 947 to 2,253 s each on 16 vCPUs (AMD EPYC, Intel Xeon).", "r²SCAN+rVV10 force constants in VASP, 4 runs (99 to 102 atoms): 479 to 822 s each on 16 vCPUs (AMD EPYC, Intel Xeon).", "r²SCAN+rVV10 elastic constants in VASP, 6 runs (99 to 102 atoms): 715 to 1,110 s each on 16 vCPUs (AMD EPYC, Intel Xeon).", "HSE06 levels in VASP, 4 runs (99 to 102 atoms): 163 to 343 s each on 16 vCPUs (AMD EPYC, Intel Xeon).", "r²SCAN optical spectrum in VASP, 4 runs (99 to 102 atoms): 631 to 889 s each on 16 vCPUs (AMD EPYC, Intel Xeon).", "melt and quench on the learned potential PET-MAD-S 1.6 (102 atoms): 3,839 s on 4 vCPUs (Intel Xeon)."]}